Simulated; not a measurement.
{"formula": "CaMoF6", "space_group": "R-3", "property": "band gap and magnetic moments under pressure", "method": {"name": "r²SCAN+U (U = 2.7 eV on Mo), from cells of slightly less and more volume with the shape and atoms relaxed, at 0 K", "program": "dft", "known_error": "In our tests of r²SCAN on nine mostly stiff crystals without moments, the gap's dE/d ln V was on average 1.0 eV from the measured one and its dE/dP 7 meV per GPa, though a soft crystal's error per GPa can be many times that, and those tests say nothing of a magnet's slopes."}, "notes": ["The remaining notes are on the crystal's structure and ground state.", "The gap in r²SCAN+U may be too narrow, but a U on Mo or W can also open a gap in a crystal that is really a metal.", "r²SCAN+U can choose the wrong magnetic order, or give one to a crystal that really has none."], "caution": "Some of these results are doubtful; see the notes after them.", "values": {"gap_slope_with_pressure_meV_per_GPa": 61.0, "gap_slope_with_log_volume_eV": -0.22, "least_direct_gap_slope_with_log_volume_eV": -0.19, "log_moment_slope_with_log_volume": -0.01, "hydrostatic_bulk_modulus_GPa": 3.6}, "structure": {"cell": {"a": 5.478, "c": 15.049}, "sites": [["Ca", "3a", 0, 0, 0], ["Mo", "3b", 0, 0, 0.5], ["F", "18f", 0.0274, 0.4022, 0.2448]], "relaxed_in": "r²SCAN+U (U = 2.7 eV on Mo)", "starting_structure": "a calculated one from the Materials Project"}, "ground_state": {"method": "r²SCAN+U", "program": "dft", "energy_above_hull_meV_per_atom": 0, "band_gap_eV": 1.91, "magnetic_order": "ferromagnetic", "kind_of_order_is_decided_in_this_method": false}, "notes_on_the_results": {"notes": ["With 2% less and more volume (steps of 0.02 in ln V), and the shape and atoms relaxed, in the same magnetic order, the pressure changes by +0.08 and −0.07 GPa, which is a bulk modulus of 3.6 GPa. Each 1% of volume changes a by 0.60% and c by −0.21%.", "The r²SCAN+U gap changes by +5 meV when squeezed and by −4 meV when stretched, so dE/d ln V is −0.22 eV and dE/dP is 61.0 meV per GPa.", "The least direct gap changes by +4 meV when squeezed and by −4 meV when stretched, so its dE/d ln V is −0.19 eV and its dE/dP is 53.1 meV per GPa.", "The integral of the spin density's size, which is 0.26 μB per atom, changes by +0.01% when squeezed and by −0.01% when stretched, so d ln m/d ln V is −0.01. The net moment doesn't change.", "Its elastic constants didn't settle whether the structure is mechanically stable, and these results are for it with its symmetry kept.", "A slope of under 1 eV in the volume is within the method's error, so even its sign is unsure.", "The remaining notes are on the crystal's structure and ground state.", "The magnetic order is undecided, since the lowest states are too close to rank with confidence.", "The gap depends on the order: in r²SCAN+U and on the same k-points, another state, with opposed spins and no net moment, has a gap that is 0.09 eV wider."]}, "run_times": {"this_property": ["r²SCAN+U relaxation in a fixed cell, 5 runs (8 atoms, 7×7×7 k-mesh, spin-polarised): from 9 s (1 step) to 17 s (4 steps) on 16 vCPUs (AMD EPYC), summing to 68 s.", "r²SCAN+U single point with band energies, 3 runs (8 atoms, 7×7×7 k-mesh, bands at 55 k-points, spin-polarised): 8 to 11 s each on 16 vCPUs (AMD EPYC), summing to 27 s.", "Together these used 25 vCPU-minutes."]}}